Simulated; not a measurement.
{"formula": "SrGeRuO6", "space_group": "P-31c", "property": "band gap and magnetic moments under pressure", "method": {"name": "r²SCAN, from cells of slightly less and more volume with the shape and atoms relaxed, at 0 K", "program": "dft", "known_error": "In our tests of r²SCAN on nine mostly stiff crystals without moments, the gap's dE/d ln V was on average 1.0 eV from the measured one and its dE/dP 7 meV per GPa, though a soft crystal's error per GPa can be many times that, and those tests say nothing of a magnet's slopes."}, "notes": ["The remaining notes are on the crystal's structure and ground state.", "r²SCAN can choose the wrong magnetic order, or give one to a crystal that really has none."], "caution": "Some of these results are doubtful; see the notes after them.", "values": {"gap_slope_with_pressure_meV_per_GPa": -6.0, "gap_slope_with_log_volume_eV": 0.58, "least_direct_gap_slope_with_log_volume_eV": 0.56, "log_moment_slope_with_log_volume": 0.09, "hydrostatic_bulk_modulus_GPa": 95.9}, "structure": {"cell": {"a": 5.073, "c": 10.736}, "sites": [["Sr", "2b", 0, 0, 0], ["Ge", "2c", "1/3", "2/3", 0.25], ["Ru", "2d", "2/3", "1/3", 0.25], ["O", "12i", 0.0026, 0.3878, 0.1505]], "relaxed_in": "r²SCAN", "starting_structure": "a calculated one from the Alexandria database"}, "ground_state": {"method": "r²SCAN", "program": "dft", "energy_above_hull_meV_per_atom": 52, "band_gap_eV": 0.49, "magnetic_order": "antiferromagnetic"}, "notes_on_the_results": {"notes": ["With 2% less and more volume (steps of 0.02 in ln V), and the shape and atoms relaxed, in the same magnetic order, the pressure changes by +2.00 and −1.84 GPa, which is a bulk modulus of 95.9 GPa. Each 1% of volume changes a by 0.16% and c by 0.67%.", "The r²SCAN gap changes by −11 meV when squeezed and by +12 meV when stretched, so dE/d ln V is 0.58 eV and dE/dP is −6.0 meV per GPa.", "The least direct gap changes by −11 meV when squeezed and by +12 meV when stretched, so its dE/d ln V is 0.56 eV and its dE/dP is −5.8 meV per GPa.", "The integral of the spin density's size, which is 0.23 μB per atom, changes by −0.16% when squeezed and by +0.18% when stretched, so d ln m/d ln V is 0.09.", "A slope of under 1 eV in the volume is within the method's error, so even its sign is unsure.", "The remaining notes are on the crystal's structure and ground state.", "A distortion to a lower symmetry strains the crystal by up to 2.6% and shifts atoms by up to 0.09 Å, which is averaged out in the structure that is given.", "Without a U, the gap in r²SCAN of a compound with moments on an open d shell can be several times too narrow.", "The ground state leaves out spin–orbit coupling, which is strong on Ru, and can change or remove the moments, and with them the order and any gap."]}, "run_times": {"this_property": ["r²SCAN relaxation in a fixed cell, 11 runs (36 atoms, 96 k-points, spin-polarised): from 73 s (4 steps) to 2.8 min (9 steps) on 16 vCPUs (AMD EPYC), summing to 22 min.", "r²SCAN single point with band energies, 3 runs (36 atoms, 96 k-points, spin-polarised): from 58 s (bands at 46 k-points) to 66 s (bands at 80 k-points) on 16 vCPUs (AMD EPYC), summing to 3.1 min.", "Together these used 6.6 vCPU-hours."]}}